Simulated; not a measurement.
{"formula": "YNiGa4", "space_group": "Cmcm", "property": "vacancy", "of": {"defect": "Y vacancy", "charge": 0}, "method": {"name": "r²SCAN supercell, relaxed in a fixed cell", "program": "dft", "known_error": "In 25 pure metals the vacancy's energy was 0.3 eV from the measured one on average and up to 1.1 eV off; no alloy or metallic compound was checked, and of magnetic compounds only two oxides, whose O vacancies were 0.3 and 0.9 eV too high."}, "notes": ["It is in a supercell of 48 atoms that repeats every 9.7 Å.", "In the compound the chemical potential of Y is at most its element's, and wherever it is lower, the vacancy costs less by as much."], "values": {"formation_energy_with_its_atom_put_in_its_element_eV": 3.05, "the_same_with_no_atom_moved_eV": 3.49, "element_as": "hcp Y (space group P6_3/mmc, ferromagnetic in r²SCAN, unlike the real metal; the moments lower that metal by about 40 meV per Y atom)", "change_of_net_moment_muB": 0.0}, "structure": {"cell": {"a": 4.06, "b": 15.184, "c": 6.543}, "sites": [["Y", "4c", 0, 0.3815, 0.25], ["Ni", "4c", 0, 0.7242, 0.25], ["Ga", "4a", 0, 0, 0], ["Ga", "4c", 0, 0.5717, 0.25], ["Ga", "8f", 0, 0.1865, 0.0524]], "relaxed_in": "r²SCAN", "starting_structure": "a calculated one from the Materials Project"}, "ground_state": {"method": "r²SCAN", "program": "dft", "energy_above_hull_meV_per_atom": 8, "magnetic_order": "none"}, "notes_on_the_results": {"notes": ["Relaxing moves the nearest atoms: 13 Ga by 0.12 Å inwards on average; 2 Ni by 0.06 Å outwards.", "A learned potential (PET-OMat) gave DFT its first guess, and found no other low minimum by pushing the atoms around this vacancy."]}, "run_times": {"this_property": ["The learned potential PET-OMat, relaxations of a supercell with a vacancy (47 atoms, 1 defect position): 43 s on 16 vCPUs (AMD EPYC).", "r²SCAN relaxation in a fixed cell, 2 runs (24 k-points, 4 steps): 49 s (47 atoms) and 50 s (48 atoms) on 16 vCPUs (AMD EPYC).", "r²SCAN single point, 3 runs (47 atoms): from 61 s (24 k-points, spin-polarised) to 2.8 min (192 k-points) on 16 vCPUs, summing to 5.5 min.", "r²SCAN single point, 3 runs: from 23 s (12 atoms, 96 k-points) to 57 s (47 atoms, 24 k-points) on 4 vCPUs (Intel Xeon), summing to 2.2 min.", "Together these used 2.2 vCPU-hours.", "Its runs, timed or not, include those on the perfect crystal, but not any shared ones behind its element's energy."]}}